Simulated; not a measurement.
{"formula": "Ba2In2O5", "space_group": "Pmm2", "property": "electric field gradients and quadrupole couplings", "method": {"name": "r²SCAN", "program": "dft", "known_error": "In our tests on 74 crystals, 83 quadrupole couplings of various elements lay typically 10% from the measured ones, and within 25% four times in five, though small ones can be far off."}, "notes": ["The gradients are for atoms at rest. Vzz is the tensor's principal value of largest size. A coupling is the size of eQVzz/h, for the isotope's tabulated quadrupole moment Q (Stone, IAEA, INDC(NDS)-0833, 2021). A site's number counts its element's sites in the structure's order.", "Spin–orbit coupling is left out, which can move the gradients at and beside In. In our tests it moved some heavy elements' by next to nothing, and Bi's in Bi₂Se₃ by over half.", "The remaining notes are on the crystal's structure and ground state.", "The gap of an oxide of Zn, Cd, In or tetravalent Sn in r²SCAN is often half the real one."], "caution": "Some of these results are doubtful; see the notes after them.", "structure": {"cell": {"a": 4.12, "b": 8.627, "c": 4.253}, "sites": [["Ba", "2g", 0, 0.2176, 0], ["In", "1c", 0.5, 0, 0.4905], ["In", "1d", 0.5, 0.5, 0.5727], ["O", "1a", 0, 0, 0.5058], ["O", "1b", 0, 0.5, 0.7631], ["O", "1c", 0.5, 0, 0.9905], ["O", "2h", 0.5, 0.2723, 0.4477]], "relaxed_in": "r²SCAN", "starting_structure": "a calculated one from the Alexandria database"}, "values": {"sites": {"Ba": {"Vzz_1e21_V_per_m2": -8.31, "asymmetry": 0.3, "isotope": "137Ba", "quadrupole_coupling_size_MHz": 47.4, "highest_NQR_line_MHz": 24.1}, "In1": {"Vzz_1e21_V_per_m2": 19.4, "asymmetry": 0.37, "Vzz_axis": "along b", "isotope": "115In", "quadrupole_coupling_size_MHz": 363, "highest_NQR_line_MHz": 59.8}, "In2": {"Vzz_1e21_V_per_m2": 24.8, "asymmetry": 0.91, "Vzz_axis": "along c", "isotope": "115In", "quadrupole_coupling_size_MHz": 463, "highest_NQR_line_MHz": 71.6}, "O1": {"Vzz_1e21_V_per_m2": 8.49, "asymmetry": 0.13, "isotope": "17O", "quadrupole_coupling_size_MHz": 5.25, "highest_NQR_line_MHz": 1.57}, "O2": {"Vzz_1e21_V_per_m2": 10.5, "asymmetry": 0.68, "isotope": "17O", "quadrupole_coupling_size_MHz": 6.49, "highest_NQR_line_MHz": 1.81}, "O3": {"Vzz_1e21_V_per_m2": 7.71, "asymmetry": 0.24, "isotope": "17O", "quadrupole_coupling_size_MHz": 4.77, "highest_NQR_line_MHz": 1.42}, "O4": {"Vzz_1e21_V_per_m2": 9.78, "asymmetry": 0.42, "isotope": "17O", "quadrupole_coupling_size_MHz": 6.06, "highest_NQR_line_MHz": 1.76}}}, "ground_state": {"method": "r²SCAN", "program": "dft", "energy_above_hull_meV_per_atom": 60, "magnetic_order": "none"}, "notes_on_the_results": {"notes": ["By Löwdin's projections, In1's p orbital along the axis of Vzz holds 0.39 electrons, and the two across it 0.43 each on average; In2's p orbital along the axis of Vzz holds 0.35 electrons, and the two across it 0.42 each on average. These counts move charge from anions to cations, so they compare only between sites with like neighbours, and to about 0.03 electron. In our tests an imbalance of under 0.2 electron followed the gradient poorly.", "Where the asymmetry is near 1, Vzz's sign and axis say little.", "The remaining notes are on the crystal's structure and ground state.", "Another structure of this formula, one from the Materials Project in space group Ima2, lies 59 meV per atom below the crystal."]}, "run_times": {"this_property": ["r²SCAN single point with electric field gradients (9 atoms, 252 k-points): 12 s on 4 vCPUs (AMD EPYC).", "r²SCAN single point (9 atoms, 252 k-points): 17 s on 4 vCPUs (AMD EPYC).", "Together these used 1.9 vCPU-minutes."]}}